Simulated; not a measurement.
{"formula": "Pb12Ta9O20F29", "space_group": "I4/m", "property": "orbital make-up of the electronic states", "method": {"name": "r²SCAN, with Löwdin's projections of the states", "program": "our DFT code", "known_error": "In our tests on 61 crystals, our DFT code and VASP agreed within 0.05 eV on a centre and 1 point on a share nine times in ten, but another choice of orbitals often changes a share by 10 to 60% of itself, and typically moves a centre by 0.1 eV, or by 0.3 for an early metal's d and 0.7 for a metal's p."}, "notes": ["Our DFT code projects the states on free atoms' orbitals, made orthogonal by Löwdin's method, and our own script averages over energy, so counts and shares are approximate.", "A shell's centre is the mean energy of the middle 80% of its filled states, over all its element's atoms, and its marks are the means around their 10% and 90% points. Its count includes its share of the bonds, so a formally empty shell has one too.", "What a shell has below the lowest energy that is counted, as in the 2s bands of N, O and F, is left out, so its count can be short.", "Energies are from the valence-band top, and states are counted down to −12 eV, or −17 for Pb 6s. A shell may have gaps between its marks, so its centre is a mean and needn't be a level. Weight in a distant band can pull a mark far out, and the centre too.", "The shares of the highest filled and the lowest empty state are means over any states that are degenerate with them. Those within 0.3 eV can differ, since a flatter band nearby can outweigh that state.", "The rest of the states lies in shells that aren't named, such as most elements' outer s, or in no orbital, as between the atoms. Most metals' empty p shells aren't projected on, so their neighbours' counts and shares take in part of that weight.", "These states are calculated without spin–orbit coupling, which would split Pb 6p and Ta 5d.", "The remaining notes are on the crystal's structure and ground state.", "In a wide-gap oxide of Ti, V, Nb, Ta, Mo or W, the gap in r²SCAN is typically 0 to 15% below the measured edge of absorption, by our tests.", "With spin–orbit coupling a gap in r²SCAN is usually too narrow, so it needn't be nearer the real one than the gap without."], "caution": "The crystal's structure or ground state is in some doubt; see the notes after the results.", "values": {"filled_shells": {"Pb 6s": {"electrons_per_atom": 1.9, "centre_eV": -4.95, "lower_mark_eV": -7.2, "upper_mark_eV": -1.1}, "Pb 6p": {"electrons_per_atom": 0.7, "centre_eV": -3.69, "lower_mark_eV": -4.9, "upper_mark_eV": -1.5}, "Ta 5d": {"electrons_per_atom": 2.3, "centre_eV": -3.96, "lower_mark_eV": -5.8, "upper_mark_eV": -1.9}, "O 2p": {"electrons_per_atom": 4.9, "centre_eV": -2.37, "lower_mark_eV": -5.0, "upper_mark_eV": -0.7}, "F 2p": {"electrons_per_atom": 5.6, "centre_eV": -3.4, "lower_mark_eV": -5.6, "upper_mark_eV": -1.8}}, "shares_within_0.3_eV_of_the_valence_band_top_percent": {"O 2p": 96, "F 2p": 2, "Pb 6s": 1, "Ta 5d": 1, "the rest": 1}, "shares_within_0.3_eV_of_the_conduction_band_bottom_percent": {"Ta 5d": 90, "O 2p": 7, "F 2p": 2, "the rest": 1}, "shares_of_the_highest_filled_state_percent": {"O 2p": 97, "F 2p": 1, "Ta 5d": 1, "the rest": 1}, "shares_of_the_lowest_empty_state_percent": {"Ta 5d": 90, "O 2p": 7, "F 2p": 1, "the rest": 1}}, "structure": {"cell": {"a": 22.905, "c": 3.894}, "sites": [["Pb", "8h", 0.1025, 0.4557, 0], ["Pb", "8h", 0.2101, 0.6017, 0], ["Pb", "8h", 0.2541, 0.3279, 0], ["Ta", "2a", 0, 0, 0], ["Ta", "8h", 0.0267, 0.7665, 0], ["Ta", "8h", 0.1019, 0.1307, 0], ["O", "8h", 0.0479, 0.198, 0], ["O", "8h", 0.0437, 0.0719, 0], ["O", "8h", 0.076, 0.8313, 0], ["O", "8h", 0.2543, 0.4716, 0], ["O", "8h", 0.363, 0.6085, 0], ["F", "2b", 0, 0, 0.5], ["F", "8h", 0.0044, 0.4359, 0], ["F", "8h", 0.0185, 0.3118, 0], ["F", "8h", 0.0991, 0.7134, 0], ["F", "8h", 0.1133, 0.5765, 0], ["F", "8h", 0.1472, 0.3298, 0], ["F", "8h", 0.1672, 0.194, 0], ["F", "8h", 0.2246, 0.714, 0]], "relaxed_in": "r²SCAN", "starting_structure": "a measured one from the Crystallography Open Database"}, "ground_state": {"method": "r²SCAN", "program": "our DFT code", "energy_above_hull_meV_per_atom": 0, "magnetic_order": "none"}, "notes_on_the_results": {"notes": ["The remaining notes are on the crystal's structure and ground state.", "The ground state's band edges weren't searched for again with spin–orbit coupling, so its gap with that may be too wide."]}, "run_times": {"this_property": ["Our DFT code, r²SCAN single point with density of states (70 atoms, 7×7×7 k-mesh, 15×15×15 k-mesh for the density of states): 26 min on 16 vCPUs (AMD EPYC)."]}}